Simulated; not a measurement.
{"molecule": "Pd(CO)", "what": "How carbonylpalladium ionises, takes up an electron and breaks into ions, in the gas", "formula": "COPd", "ligands": {"CO": "carbonyl"}, "about": "Each species is calculated as one molecule in vacuum, in its lowest form found. Molecules are chosen to fill series, and some have never been made.", "series": ["The ions of M(CO), in the gas", "The ions of PdL (L neutral), in the gas", "The ions of Pd(CO)ₙ, in the gas", "Ions by the loss of CO from M(CO), in the gas", "Ions by the loss of L from PdL (L neutral), in the gas", "Ions by the loss of CO from Pd(CO)ₙ, in the gas"], "method": {"program": "PySCF 2.15.1, with density fitting. Our own code converges most of its orbitals, by direct minimisation, moves the atoms, and does some of its sums in a faster order.", "structures": "Relaxed in ωB97X-D3(BJ) and def2-TZVP (def2-SVP on C and H past 12 atoms), with core potentials beyond Kr, and with diffuse s and p functions for an anion. Differences of its forces gave the harmonic vibrations. Hirshfeld's charges and spins rest on spherical, spin-restricted Hartree–Fock atoms in their ground configurations, with fractional fillings.", "search": "A neutral's shapes, conformers and spins were searched with the learned potential OrbMol-v2, and then with DFT. Each ion was relaxed in its likely spins, first in def2-SVP, from the neutral's structure, from forms that the potential proposed and, with up to 8 atoms, from stretched and bent ones. It's the lowest form that any start reached, even if its bonds changed. Other isomers weren't searched for, and may lie lower.", "energies": "Differences of single points on those structures, with all electrons and scalar relativity (X2C), in x2c-TZVPPall with diffuse s, p and d functions (on H, x2c-TZVPall with a diffuse s). Each electronic state is the lowest found in ωB97X-D3(BJ), and the other methods start from it. Open shells are unrestricted, and so is a singlet where that was found to lower it. The main method is ωB97M-V, whose VV10 term is added after convergence, and B2GP-PLYP is a double hybrid. Each species has the spin that is lowest in ωB97M-V, unless all three other functionals put another lower. PBE0, and r²SCAN more so, tend to spread a hole or an extra electron too widely, which makes such ions too stable. An anion counts only if it holds its electron, in ωB97M-V and at its own structure, since the energy of one that doesn't depends on the basis.", "CCSD(T)": "On BHandHLYP's determinant of the same state, in x2c-QZVPPall with diffuse s to f functions (on H, x2c-TZVPPall with diffuse s and p). The empty orbitals are cut to the natural ones with fillings over about 10⁻⁴, and MP2 adds the rest. The valence is correlated, with the outer core of groups 1 to 12 and the filled d shell of groups 13 and 14. It isn't extrapolated to a complete basis.", "shared_terms": "Every method's value includes the same spin–orbit shift, from two-component X2C with Boettger's screening, in a split-valence basis, with 30% exact and 70% non-collinear Slater exchange, whose spin part is scaled where a transition metal's spin would otherwise change. In tests that scaling itself lowered a state by up to 0.14 eV (2% of an ionisation energy), and which states had it isn't recorded. The shift can also miss much of a degenerate level's lowering, which matters most in small radicals of heavy metals. Adiabatic values and thresholds are for 0 K, with the same unscaled zero-point energies. Vertical ones have none. An affinity is positive where the anion lies below the neutral.", "neutrals_whose_search_was_refined_in_PBE0-D3(BJ)_in_dft": ["Pd(CO)", "CO"]}, "checks_against_measurements": ["On 24 measured vertical ionisation energies of transition metals' compounds (d⁰ and d¹⁰ halides and oxides, metallocenes and two carbonyls), ωB97M-V is off by a mean of 0.22 eV (2.3%), which passes the limit of 5% that was set beforehand, as do its trends. It had no case like this one, so this counts as unchecked.", "On 23 measured adiabatic ionisation energies of transition metals' compounds (small oxides, carbonyls, Cp compounds and three monofluorides), ωB97M-V is off by a mean of 0.22 eV (2.9%), which passes the limit of 5% that was set beforehand, as do its trends. It had no case like this one, so this counts as unchecked.", "On 36 measured adiabatic electron affinities of transition metals' compounds (mostly oxides and carbonyls, with only two halides), ωB97M-V is off by a mean of 0.20 eV (9.8%), which passes the limit of 12% that was set beforehand, as do its trends. It had no case like this one, so this counts as unchecked.", "On 14 measured vertical detachment energies (two thirds of them of metal halides' closed-shell anions), ωB97M-V is off by a mean of 0.13 eV (2.7%), but that is too few to judge. It gave no value for 1 more. Its mean signed error is -2.0%, and its largest is 0.22 eV. Its differences between related molecules are 17% off, and 5 of the 5 that are clearly not zero have the right sign. The other methods' mean errors are PBE0-D3(BJ) 11.1% on 14, r²SCAN-D4 15.0% on 14, B2GP-PLYP-D3(BJ) 5.4% on 14, CCSD(T) 1.2% on 14.", "On 16 measured thresholds of dissociative ionisation (of halomethanes, three hydrides and three carbonyls), ωB97M-V is off by a mean of 0.25 eV (2.1%), which passes the limit of 3% that was set beforehand, as do its trends. It had no case like this one, so this counts as unchecked.", "Vertical affinities and the other thresholds have no check of their own."], "check_of_the_search": "120 of these molecules, of up to 25 atoms, were drawn at random and calculated again from other starts, with twice the search. Of 63 main-group ones, 59 kept their ionisation energies and adiabatic affinity within 0.05 eV (about 0.5% of an ionisation energy), and in 1 a value changed by over 0.2 eV or only one search found the ion. Of 57 with a transition metal, 54 kept their ionisation energies and adiabatic affinity within 0.05 eV (about 0.5% of an ionisation energy), and in none a value changed by over 0.2 eV or only one search found the ion.", "check_in_a_second_code": "Psi4 1.11 repeated ωB97M-V's single points for 56 small molecules drawn at random, from its own first guess and with no search for the electronic state. Of 99 adiabatic ionisation energies and affinities, 88 agree within 0.02 eV (about 0.2% of an ionisation energy, or 1% of an affinity), and 9 differ by over 0.1 eV. In 8 of those Psi4's total energies are the higher, as they would be if it stopped in a higher state. The median difference is 0.3 meV. ", "doubts": ["Some of these results are doubtful; see the notes after them."], "ionisation": {"vertical_ionisation_energy": {"eV": {"ωB97M-V": 8.49, "PBE0-D3(BJ)": 8.58, "r²SCAN-D4": 8.74, "B2GP-PLYP-D3(BJ)": 8.77, "CCSD(T)": 8.66}, "agreement": "They agree on its sign, and span 0.28 eV (3% of ωB97M-V's).", "of_which_eV": {"spin–orbit": -0.02}}, "adiabatic_ionisation_energy": {"eV": {"ωB97M-V": 8.34, "PBE0-D3(BJ)": 8.52, "r²SCAN-D4": 8.76, "B2GP-PLYP-D3(BJ)": 8.69, "CCSD(T)": 8.57}, "agreement": "They agree on its sign, and span 0.42 eV (5% of ωB97M-V's).", "of_which_eV": {"zero-point": 0.01, "spin–orbit": -0.02}}, "the_ion's_relaxation_from_the_neutral's_structure_in_ωB97M-V_eV": -0.15, "the_orbital_that_is_emptied_in_ωB97M-V": {"percent_on": {"Pd 4d": 70, "C 2s": 10, "Pd 5s": 8, "C 2p": 6, "beyond the free atoms' filled and partly filled shells": 6}, "rms_radius_Å": 1.3, "without_that_electron_it_is_a": "doublet"}}, "attachment": {"vertical_electron_affinity": {"eV": {"ωB97M-V": 0.24, "PBE0-D3(BJ)": 0.48, "r²SCAN-D4": 0.64, "B2GP-PLYP-D3(BJ)": 0.47, "CCSD(T)": 0.51}, "agreement": "They agree on its sign, and span 0.40 eV (167% of ωB97M-V's).", "of_which_eV": {"spin–orbit": 0.01}}, "adiabatic_electron_affinity": {"eV": {"ωB97M-V": 0.26, "PBE0-D3(BJ)": 0.52, "r²SCAN-D4": 0.69, "B2GP-PLYP-D3(BJ)": 0.53, "CCSD(T)": 0.57}, "agreement": "They agree on its sign, and span 0.43 eV (165% of ωB97M-V's).", "of_which_eV": {"zero-point": 0.02, "spin–orbit": 0.01}}, "anion's_vertical_detachment_energy": {"eV": {"ωB97M-V": 0.27, "PBE0-D3(BJ)": 0.52, "r²SCAN-D4": 0.66, "B2GP-PLYP-D3(BJ)": 0.51, "CCSD(T)": 0.55}, "agreement": "They agree on its sign, and span 0.39 eV (144% of ωB97M-V's).", "of_which_eV": {"spin–orbit": 0.01}}, "the_ion's_relaxation_from_the_neutral's_structure_in_ωB97M-V_eV": -0.01, "the_extra_electron's_orbital_in_the_relaxed_anion_in_ωB97M-V": {"percent_on": {"Pd 5s": 54, "C 2s": 6, "beyond the free atoms' filled and partly filled shells": 36}, "rms_radius_Å": 2.7, "without_that_electron_it_is_a": "singlet"}}, "breaking": {"a_threshold_is": "The least energy that an electron has to bring, for two parts at rest in their lowest forms. An ion can appear later than that, since no barrier or rate of breaking is calculated, and attachment happens only at the molecule's resonances, which aren't calculated either. A negative threshold means that the step gives out energy. To break a bond into neutrals or an ion pair, an electron usually has to excite the molecule first, which can take several eV more than the energy given. Only the breaks that are listed were calculated, and another, such as one within a ligand or the loss of H2 or HX, may need less.", "breaks": [{"parts": [{"species": "Pd", "name": "palladium atom", "spins": {"Pd": "singlet", "Pd⁺": "doublet", "Pd⁻": "doublet"}, "in_ωB97M-V_eV": {"adiabatic ionisation energy": 8.28, "adiabatic electron affinity": 0.2}}, {"species": "CO", "name": "carbon monoxide", "spins": {"CO": "singlet", "CO⁺": "doublet"}, "in_ωB97M-V_eV": {"adiabatic ionisation energy": 14.21}, "notes": ["No form of CO⁻ was found that holds its electron and lies less than 1 eV above CO, in ωB97X-D3(BJ) and without zero-point energy."]}], "thresholds": [{"bond dissociation energy at 0 K": "Pd(CO) → Pd + CO", "eV": {"ωB97M-V": 1.52, "PBE0-D3(BJ)": 1.97, "r²SCAN-D4": 2.42, "B2GP-PLYP-D3(BJ)": 1.98, "CCSD(T)": 1.87}, "agreement": "They agree on its sign, and span 0.90 eV (59% of ωB97M-V's).", "of_which_eV": {"zero-point": -0.06, "spin–orbit": 0.01}}, {"dissociative ionisation": "e⁻ + Pd(CO) → Pd⁺ + CO + 2 e⁻", "eV": {"ωB97M-V": 9.8, "PBE0-D3(BJ)": 10.26, "r²SCAN-D4": 10.74, "B2GP-PLYP-D3(BJ)": 10.3, "CCSD(T)": 10.1}, "agreement": "They agree on its sign, and span 0.94 eV (10% of ωB97M-V's).", "of_which_eV": {"zero-point": -0.06, "spin–orbit": -0.15}, "dissociation_energy_of_Pd(CO)⁺_into_these_in_ωB97M-V_eV": 1.46}, {"dissociative ionisation": "e⁻ + Pd(CO) → Pd + CO⁺ + 2 e⁻", "eV": {"ωB97M-V": 15.73, "PBE0-D3(BJ)": 15.95, "r²SCAN-D4": 16.25, "B2GP-PLYP-D3(BJ)": 16.0, "CCSD(T)": 15.87}, "agreement": "They agree on its sign, and span 0.52 eV (3% of ωB97M-V's).", "of_which_eV": {"zero-point": -0.05, "spin–orbit": 0.01}, "dissociation_energy_of_Pd(CO)⁺_into_these_in_ωB97M-V_eV": 7.39}, {"dissociative attachment": "e⁻ + Pd(CO) → Pd⁻ + CO", "eV": {"ωB97M-V": 1.32, "PBE0-D3(BJ)": 1.4, "r²SCAN-D4": 1.64, "B2GP-PLYP-D3(BJ)": 1.53, "CCSD(T)": 1.33}, "agreement": "They agree on its sign, and span 0.32 eV (24% of ωB97M-V's).", "of_which_eV": {"zero-point": -0.06, "spin–orbit": 0.01}, "dissociation_energy_of_Pd(CO)⁻_into_these_in_ωB97M-V_eV": 1.58}, {"ion pair": "e⁻ + Pd(CO) → Pd⁻ + CO⁺ + e⁻", "eV": {"ωB97M-V": 15.53, "PBE0-D3(BJ)": 15.37, "r²SCAN-D4": 15.47, "B2GP-PLYP-D3(BJ)": 15.55, "CCSD(T)": 15.33}, "agreement": "They agree on its sign, and span 0.22 eV (1% of ωB97M-V's).", "of_which_eV": {"zero-point": -0.05, "spin–orbit": 0.01}}]}], "notes": ["In ωB97M-V the lowest dissociative ionisation here is e⁻ + Pd(CO) → Pd⁺ + CO + 2 e⁻, at 9.80 eV. It's the lowest in the other methods too."]}, "structures": [{"species": "Pd(CO)", "spin": "singlet", "in_ωB97X-D3(BJ)": {"parts": [{"part": "Pd", "count": 1, "Hirshfeld_charge_e": 0.18}, {"part": "CO", "count": 1, "distances_Å": {"Pd–C": 1.861}, "Hirshfeld_charge_e": -0.18}], "zero_point_energy_eV": 0.195, "harmonic_wavenumbers_cm⁻¹": "261 263 455 2158", "atoms_Å": "Pd 0.000 0.000 0.000; C -1.831 0.006 -0.335; O -2.951 0.010 -0.540"}}, {"species": "Pd(CO)⁺", "spin": "doublet", "⟨S²⟩_in_ωB97M-V": 0.75, "starts_relaxed": {"by the learned potential": 18, "by DFT": 5}, "in_ωB97X-D3(BJ)": {"parts": [{"part": "Pd", "count": 1, "Hirshfeld_charge_e": 0.82, "Hirshfeld_spin": 0.91}, {"part": "CO", "count": 1, "distances_Å": {"Pd–C": 1.999}, "Hirshfeld_charge_e": 0.18, "Hirshfeld_spin": 0.09}], "zero_point_energy_eV": 0.201, "harmonic_wavenumbers_cm⁻¹": "290 291 322 2332", "atoms_Å": "Pd 0.000 0.000 0.000; C -0.855 -0.468 1.745; O -1.332 -0.729 2.718"}}, {"species": "Pd(CO)⁻", "spin": "doublet", "⟨S²⟩_in_ωB97M-V": 0.75, "starts_relaxed": {"by the learned potential": 14, "by DFT": 5}, "in_ωB97X-D3(BJ)": {"parts": [{"part": "Pd", "count": 1, "Hirshfeld_charge_e": -0.3, "Hirshfeld_spin": 0.67}, {"part": "CO", "count": 1, "distances_Å": {"Pd–C": 1.834}, "Hirshfeld_charge_e": -0.7, "Hirshfeld_spin": 0.33}], "zero_point_energy_eV": 0.177, "harmonic_wavenumbers_cm⁻¹": "165 167 490 2032", "atoms_Å": "Pd 0.000 0.000 0.000; C -1.800 0.000 -0.351; O -2.933 -0.002 -0.571"}}], "notes_on_the_results": {"doubts": ["ωB97M-V is 0.36 eV from CCSD(T) for Pd(CO) → Pd + CO, so the main value is unsure.", "CCSD(T) is unsure, since its triples move it by 0.60 eV for e⁻ + Pd(CO) → Pd⁺ + CO + 2 e⁻."]}, "run_times": ["ωB97X-D3(BJ) relaxations of a neutral species, with its vibrations, and its single points in four functionals and with spin–orbit coupling, and its ions at that structure, its Hartree–Fock orbitals and its dipole in small fields, in PySCF, 3 runs (1 to 3 atoms): 21 to 195 s each on 4 vCPUs (AMD EPYC).", "CCSD(T) in a quadruple-zeta basis, in PySCF, 6 runs (3 atoms): 54 to 241 s each on 8 vCPUs (AMD EPYC).", "search over the ions' shapes, conformers and spins, with the learned potential OrbMol-v2 (3 atoms): 21 s on 4 vCPUs (Intel Xeon).", "ωB97X-D3(BJ) relaxations of a cation, with its vibrations, and its single points in four functionals and with spin–orbit coupling, in PySCF, 3 runs (1 to 3 atoms): 26 to 98 s each on 4 vCPUs (AMD EPYC, Intel Xeon).", "ωB97X-D3(BJ) relaxations of an anion, with its vibrations, and its single points in four functionals and with spin–orbit coupling, in PySCF, 2 runs (1 to 3 atoms): 40 to 246 s each on 4 vCPUs (AMD EPYC).", "CCSD(T) in a quadruple-zeta basis, in PySCF, 5 runs (1 to 2 atoms): 7 to 28 s each on 4 vCPUs (AMD EPYC).", "ωB97X-D3(BJ) relaxations of an anion, in PySCF (2 atoms): 14 s on 4 vCPUs (AMD EPYC)."]}